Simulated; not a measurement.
{"formula": "C13H19NO4", "space_group": "P2_1", "property": "refractive index and optical absorption", "method": {"name": "r²SCAN+rVV10 by independent particles, moved to HSE06's gap, without excitons, local fields, phonons or spin–orbit coupling", "program": "dft", "known_error": "In our tests on three crystals of molecules or rare-gas atoms the refractive index was 6 to 9% too high, partly because their relaxed cells are denser than the measured ones."}, "notes": ["Local fields, which are strong in a molecule or a molecular ion, would lower the index most along its bonds, and can halve the birefringence, though they hardly changed a carbonate's.", "The onsets rest on HSE06's gap, which is too narrow in such crystals, and leave out excitons, which lower a real edge and so take back much of that error, or reverse it. In our two tests, that gap lay 0.3 and 0.4 eV above the measured edge of absorption.", "Coordinates of k are in the reciprocal axes of the conventional cell.", "The remaining notes are on the crystal's structure and ground state.", "In a crystal of molecules, the gap in r²SCAN+rVV10 was typically 35 to 45% narrower than by G₀W₀ in our tests."], "values": {"refractive_index_at_long_wavelengths": 1.67, "electronic_permittivity": 2.8, "refractive_index_at_589_nm": 1.7, "refractive_index_at_589_nm_by_polarisation": {"perpendicular to the bc plane": 1.61, "along b": 1.73, "along c": 1.75}, "birefringence_at_long_wavelengths": 0.129, "birefringence_at_589_nm": 0.143, "abbe_number": 39, "onset_of_direct_absorption_at_1_per_μm_eV": 4.88, "onset_above_band_gap_eV": 0.04, "onset_of_direct_absorption_at_10_per_μm_eV": 5.8, "direct_absorption_at_589_nm_per_μm": 0, "efficiency_of_an_ideal_solar_cell_0.5_μm_thick_by_direct_absorption_percent": 0.0}, "structure": {"cell": {"a": 9.46, "b": 6.056, "c": 10.247, "beta": 92.68}, "sites": [["C", "2a", 0.0573, 0, 0.3198], ["C", "2a", 0.0953, 0.2937, 0.1497], ["C", "2a", 0.1178, 0.0527, 0.1881], ["C", "2a", 0.1827, 0.0326, 0.4206], ["C", "2a", 0.2609, 0.6078, 0.8524], ["C", "2a", 0.2805, 0.7142, 0.9722], ["C", "2a", 0.2959, 0.7133, 0.7374], ["C", "2a", 0.317, 0.0268, 0.3412], ["C", "2a", 0.3344, 0.9287, 0.9788], ["C", "2a", 0.3495, 0.9272, 0.7435], ["C", "2a", 0.3609, 0.045, 0.1077], ["C", "2a", 0.3685, 0.0332, 0.8633], ["C", "2a", 0.4245, 0.8544, 0.3887], ["H", "2a", 0.0185, 0.8254, 0.8611], ["H", "2a", 0.0288, 0.6123, 0.6574], ["H", "2a", 0.0565, 0.2567, 0.6106], ["H", "2a", 0.0639, 0.953, 0.1114], ["H", "2a", 0.0986, 0.5659, 0.2604], ["H", "2a", 0.1405, 0.3248, 0.0547], ["H", "2a", 0.1795, 0.3518, 0.4272], ["H", "2a", 0.1821, 0.9002, 0.4928], ["H", "2a", 0.2171, 0.4422, 0.8475], ["H", "2a", 0.2535, 0.634, 0.0624], ["H", "2a", 0.283, 0.6291, 0.644], ["H", "2a", 0.3213, 0.6031, 0.312], ["H", "2a", 0.3684, 0.19, 0.3493], ["H", "2a", 0.3614, 0.2253, 0.0917], ["H", "2a", 0.3766, 0.0128, 0.6554], ["H", "2a", 0.4108, 0.1997, 0.868], ["H", "2a", 0.468, 0.8981, 0.4858], ["H", "2a", 0.4685, 0.0065, 0.1445], ["H", "2a", 0.5143, 0.8539, 0.3244], ["O", "2a", 0.006, 0.7788, 0.3159], ["O", "2a", 0.1593, 0.436, 0.2464], ["O", "2a", 0.1735, 0.2344, 0.4918], ["O", "2a", 0.3646, 0.6406, 0.3969], ["N", "2a", 0.2653, 0.9791, 0.2068]], "relaxed_in": "r²SCAN+rVV10", "starting_structure": "a measured one from the Crystallography Open Database"}, "ground_state": {"method": "r²SCAN+rVV10", "program": "dft", "energy_above_hull_meV_per_atom": 179, "magnetic_order": "none"}, "notes_on_the_results": {"notes": ["Every transition is moved up by 1.06 eV, which makes the least direct gap 4.85 eV, as in HSE06. That is also its band gap.", "The transition across r²SCAN+rVV10's least direct gap, at a point near k = (0.44, 0.4, 0), is weak: its Kane energy 2|p|²/m is 0.01 eV, as a mean over polarisations. That is summed over the 2 transitions within about 0.03 eV of the lowest. The first transition at that point whose mean Kane energy is 1 eV or more lies 1.02 eV higher.", "Some polarisation reaches 1 per μm at 4.87 eV, and at 5.05 eV all of them do, a spread of 0.18 eV. The first polarisation lies along b and the last at 20° from a, 90° apart. In between, the strongest absorption falls back to 1.7 per μm, at 4.97 eV.", "Up to 12 eV, the mean ε₂, smoothed by 0.1 eV, has peaks of 0.25 at 5.1 eV and 4.7 at 6.2 eV.", "The remaining notes are on the crystal's structure and ground state.", "Its volume ends 5% smaller than in the measured structure from which it began. The calculation leaves out thermal and zero-point expansion."]}, "run_times": {"this_property": ["HSE06 single point with band energies (74 atoms, 12 k-points, bands at 10 k-points): 90 s on 16 vCPUs (Intel Xeon).", "r²SCAN+rVV10 single point with independent-particle optics (74 atoms, 32 k-points, 16-point k-mesh for the optics, 257 bands, k·p interpolation between the k-points): 68 s on 16 vCPUs (Intel Xeon).", "r²SCAN+rVV10 single point with independent-particle optics (74 atoms, 32 k-points, 1 k-point for the optics, 104 empty bands): 28 s on 16 vCPUs (AMD EPYC).", "Together these used 50 vCPU-minutes."]}}